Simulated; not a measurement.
{"material": "amorphous Sb₃₆Ge₃₁Se₃₃", "nominal_atomic_percent": {"Ge": 31.0, "Sb": 36.0, "Se": 33.0}, "how_its_cells_were_made": "A learned potential (a NEP) cooled 6 melts of about 100 atoms (starting temperature 1200 K) at 0.7 K/ps, under 0.3 GPa, and another, PET-MAD, annealed them. VASP, in r²SCAN+rVV10 without spin, then relaxed each glass's atoms and volume at 0 K. The melts were cooled under a load, which was chosen to bring six trial glasses near their measured densities. So fast a quench leaves more disorder than a real glass has, and the composition may really crystallise or unmix.", "cell": "Number 3 of 6. One cell's values scatter about the glass's.", "atoms_in_the_cell": {"Ge": 31, "Sb": 36, "Se": 33}, "structure": {"method": "A learned potential's quench, last relaxed in r²SCAN+rVV10 by our DFT code.", "cubic_cell_side_angstrom": 14.283, "positions_angstrom": {"Ge": [[7.24, 4.88, 7.53], [10.98, 4.91, 12.74], [9.75, 14.15, 4.8], [6.47, 8.12, 7.85], [6.0, 6.34, 10.75], [12.96, 1.08, 5.07], [8.24, 11.37, 14.17], [6.65, 12.88, 2.79], [12.02, 11.36, 5.64], [0.77, 10.22, 0.15], [5.28, 4.38, 12.01], [9.17, 8.63, 10.53], [8.43, 6.22, 10.55], [2.69, 8.0, 2.31], [9.81, 13.33, 0.77], [8.78, 13.5, 11.44], [0.5, 6.49, 8.54], [0.15, 3.83, 11.4], [9.62, 3.29, 3.43], [2.75, 13.22, 13.32], [0.52, 8.82, 5.63], [8.52, 5.38, 12.88], [10.71, 12.09, 10.65], [9.09, 9.29, 12.99], [2.03, 5.44, 4.92], [4.68, 11.02, 6.46], [10.98, 6.23, 1.65], [4.05, 4.05, 4.79], [11.9, 1.02, 12.17], [11.99, 3.28, 11.17], [1.59, 9.75, 3.65]], "Sb": [[11.86, 11.44, 13.15], [11.97, 11.65, 2.91], [8.53, 3.65, 9.65], [14.22, 10.96, 7.09], [6.55, 13.02, 6.69], [12.43, 5.49, 3.86], [11.49, 9.19, 9.14], [6.95, 9.99, 9.82], [0.62, 2.52, 0.85], [4.51, 0.67, 14.24], [13.64, 9.42, 2.25], [2.3, 2.5, 12.79], [7.31, 7.59, 13.97], [6.86, 8.58, 2.41], [9.04, 12.02, 8.41], [7.22, 2.25, 4.13], [2.34, 7.35, 6.79], [3.31, 11.74, 4.23], [12.32, 7.86, 5.41], [0.15, 6.36, 12.45], [5.83, 10.95, 1.08], [6.57, 4.91, 4.95], [5.21, 0.48, 10.85], [1.27, 2.27, 7.23], [11.22, 1.21, 2.91], [2.81, 1.14, 2.23], [1.41, 13.11, 5.81], [8.29, 11.85, 4.63], [13.56, 0.1, 14.12], [4.93, 5.94, 8.4], [2.32, 12.16, 9.68], [11.23, 8.73, 0.16], [12.12, 6.58, 7.98], [5.35, 8.53, 12.04], [10.01, 9.93, 6.75], [5.06, 14.27, 4.46]], "Se": [[3.65, 11.59, 11.82], [8.49, 6.96, 7.25], [12.1, 13.99, 10.17], [11.51, 13.65, 6.44], [14.19, 13.66, 3.76], [6.95, 12.38, 12.36], [10.52, 4.49, 5.29], [3.81, 14.08, 8.7], [14.07, 10.42, 12.27], [1.26, 7.65, 10.48], [1.83, 12.22, 0.98], [1.26, 4.25, 9.23], [0.33, 3.78, 5.37], [2.52, 8.57, 14.26], [4.68, 2.94, 10.17], [0.85, 14.08, 12.05], [11.9, 6.98, 11.83], [3.78, 2.42, 6.53], [3.43, 10.15, 8.39], [5.78, 9.04, 5.71], [8.94, 4.95, 1.85], [7.59, 0.45, 9.75], [3.4, 4.82, 13.4], [12.29, 4.54, 0.38], [10.02, 9.85, 2.28], [9.66, 0.81, 13.11], [7.11, 3.45, 13.24], [11.03, 3.28, 8.98], [8.59, 1.46, 6.22], [1.3, 6.04, 2.71], [7.8, 0.24, 1.51], [4.27, 3.28, 2.52], [4.79, 6.96, 2.55]]}}, "density": {"method": "The volume that VASP's r²SCAN+rVV10 gave after the learned potential's quench.", "known_error": "It was about 4% under the measured density in 32 chalcogenide glasses and films.", "g_per_cm3": 5.27}, "thermal_conductivity": {"method": "Calculated by the harmonic theory of Allen and Feldman, in r²SCAN+rVV10 without spin, by our plane-wave PAW DFT code. That relaxed the cell's atoms again at its volume, to 0.003 eV/Å, and found its force constants by perturbation theory, at 300 eV and Γ. They were interpolated to 4×4×4 wavevectors. The long-ranged forces of the Born charges are left out in this cell, where the filled and empty levels at that k-point, which may be a defect's, lie within 0.5 eV, and the levels there are smeared by 0.05 eV. A mode's diffusivity sums its couplings to the others by the heat flux, and we gave that sum's delta function a Gaussian's standard deviation of 0.37 meV, which is four spacings of the lower half of the modes. The modes have Bose–Einstein statistics, and the structure is frozen at every temperature. Anharmonicity, the long free paths of sound waves, any electrons' heat and a film's interfaces are left out.", "known_error": "It usually reads low, and it failed its check on changes. For about 35 chalcogenide glasses and films at room temperature, it gave a median of about 0.75 of the measured value, and 0.6 to 1.15 for eight in ten. Most bulk selenides read about 0.7, as did Ge₂Sb₂Te₅, the best-measured film, while one laboratory's films and two Te-rich glasses mostly read high. It followed the changes among bulk Ge–Ga–Se glasses, but among like tellurides it did worse than assuming none. Other temperatures are unchecked, and many such glasses soften or crystallise below 600 K.", "at_300_k_w_per_m_k": 0.163, "along_x_y_and_z_at_300_k_w_per_m_k": [0.164, 0.169, 0.154], "by_temperature_w_per_m_k": {"100 K": 0.15, "150 K": 0.158, "200 K": 0.16, "250 K": 0.162, "300 K": 0.163, "400 K": 0.163, "500 K": 0.164, "600 K": 0.164}}, "run_times": ["r²SCAN+rVV10 relaxation, perturbation theory and Allen–Feldman sums in our DFT code (100 atoms): 976 s on 16 vCPUs (AMD EPYC)."]}